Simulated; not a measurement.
{"formula": "Cu2Al2Se3S", "space_group": "C2", "property": "point defect", "of": {"defect": "Cu vacancy"}, "method": {"name": "r²SCAN supercell at one k-point, searched from several starting structures in PBEsol, corrected for its size, and set against HSE06's band edges", "program": "VASP 6.6.1, with our DFT code for the band edges and the permittivity, and pydefect 0.10.1 for the correction", "known_error": "This sort of defect wasn't checked systematically, but donors' levels deeper than 0.1 eV were 0.4 eV from measured ones on average, and anion vacancies' 0.6 eV; formation energies were 0.5 eV off for Schottky and Frenkel pairs, nearly all in halides, and a like calculation of neutral oxygen vacancies was 0.8 eV off."}, "notes": ["Charges from +1 to −1 were calculated, in a supercell of 48 atoms whose images lie 10.3 Å apart. There, at one mean-value k-point, away from Γ, VASP relaxed six defect structures with PBEsol, and then, with r²SCAN, the best at each charge that the defect held. A relaxation stops, often at its first step in the second functional, once it is predicted to gain under 4 meV more in the first or 8 meV in the second, and that gain is counted. One that runs out of steps may have up to 50 meV left. The size correction (after Kumagai and Oba) uses a static permittivity of 8.5 to 8.9 by axis.", "The remaining notes are on the crystal's structure and ground state.", "r²SCAN puts Cu's and Ag's filled d levels too high, so such a compound's gap is typically 0.6 to 1.1 eV too narrow, and can close."], "caution": "Some of these results are doubtful; see the notes after them.", "structure": {"cell": {"a": 12.183, "b": 5.52, "c": 5.516, "beta": 116.53}, "sites": [["Cu", "4c", 0.1179, 0, 0.8519], ["Al", "4c", 0.1227, 0.4793, 0.3787], ["Se", "2a", 0, 0.7332, 0], ["Se", "4c", 0.2502, 0.7341, 0.7502], ["S", "2b", 0, 0.2471, 0.5]], "relaxed_in": "r²SCAN", "starting_structure": "a calculated one from the Open Quantum Materials Database"}, "values": {"host_band_gap_eV": 2.46, "stable_charges": [0, -1], "transition_levels": [{"charges": "0/-1", "above_valence_band_eV": 0.12, "below_conduction_band_eV": 2.34, "kind": "shallow acceptor"}], "formation_energy_with_fermi_level_at_valence_band_top_eV": {"0": 0.64, "-1": 0.76}, "formation_energy_with_fermi_level_in_mid_gap_eV": -0.47, "growth_for_these_energies": {"favours_the_defect": "most", "chemical_potentials_from_elements_at_0_K_eV": {"Cu": -0.49}, "in_equilibrium_with": ["elemental Se", "solid CuAlS₂ from the Materials Project", "solid CuAl₅Se₈ (structure by analogy)"]}, "opposite_growth": {"chemical_potentials_from_elements_at_0_K_eV": {"Cu": 0.0}, "in_equilibrium_with": ["elemental Cu"], "adds_to_formation_energy_eV": 0.49}}, "ground_state": {"method": "r²SCAN", "program": "our DFT code", "energy_above_hull_meV_per_atom": 4, "magnetic_order": "none"}, "notes_on_the_results": {"notes": ["Aligned by the mean electrostatic potential, HSE06's valence-band top lies 0.73 eV below r²SCAN's, and its conduction-band bottom 0.06 eV above r²SCAN's, whose gap is 1.68 eV with the supercell's settings. Unless it is said below, a deep level stays put while those edges move, so its depth changes by that edge's shift.", "The level (0/−1) is shallow: no deeper state of its hole was found by a search that began in PBEsol, and a hydrogen-like model with a calculated band mass of 0.65 free-electron masses binds it by roughly 0.12 eV.", "At a charge of −1, its nearest S (at first 2.28 Å away) moves by under 0.05 Å on average, and its 3 nearest Se (at first 2.43 Å away) move about 0.1 Å inwards.", "These energies put the crystal 4 meV per atom above its competing phases of other formulas, which is within the functional's error, so it is taken as level with them, which narrows the chemical potentials' range or fixes them.", "With the Fermi level less than 1.70 eV below the conduction-band bottom its energy is below zero, so it would form until it had pushed the Fermi level back.", "HSE06 often makes so wide a gap too narrow, by a few tenths of an eV or, in the widest, by over 2 eV, so levels may lie further from one edge or both than is given, and one just inside the true gap may be missed. The edges' error also passes into the formation energies of charged states, and of those with a shallow or localised carrier."]}, "run_times": {"this_property": ["Our DFT code, r²SCAN single point (8 atoms, 60 k-points): 9 s on 4 vCPUs (Intel Xeon).", "Our DFT code, HSE06 single point with band energies (8 atoms, 60 k-points, bands at 2 k-points): 64 s on 16 vCPUs (AMD EPYC).", "Our DFT code, r²SCAN single point with band energies (8 atoms, 135 k-points, bands at 4 k-points): 18 s on 4 vCPUs (Intel Xeon 6975P-C).", "Our DFT code, r²SCAN DFPT Γ-point phonons, permittivity and Born charges with their ground state (8 atoms, 96 k-points, further k-points of its own for the field's response): 1.9 min on 4 vCPUs (AMD EPYC 9R45).", "pydefect, finite-size charge corrections, 5 runs: 2 s each on 4 vCPUs (AMD EPYC), summing to 10 s.", "Its runs, timed or not, include those on the perfect crystal, and any on an element, but not those behind its hull of competing phases."]}}